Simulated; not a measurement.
{"step": "Al(CH3CH(CH2)CH3)3* + CuCl* → Al(CH3CH(CH2)CH3)3Cl* + Cu*", "abbreviations": {"CH3CH(CH2)CH3": "isobutyl, C4H9"}, "face": "θ-CuAl₂(001)", "about": "Part of a network of reactions for the thermal atomic layer deposition of CuAl2 on itself. The slab was cut from the crystal at rev-vdW-DF2's lattice (a = 6.044, c = 4.870 Å), and is 7.1 Å thick, with its lowest 55% of atoms held and Al outermost. In rev-vdW-DF2 it had the lowest surface energy of 29 endings of 9 low-index faces that aren't polar, each in its smallest cell, at chemical potentials midway between those of the film's equilibria with its two neighbouring solids. In rev-vdW-DF2's tests of this slab with Cl, CO and an adatom, a finer k-mesh than the energies' moved an energy of adsorption by up to 0.07 eV (5.8%), a wider cell (where the site was the same) by 0.02 eV (1.8%), and more held layers by 0.10 eV (8.0%), where the percentages are of those energies' mean size. The film is taken to be this form of the crystal, though it may grow in another, or be amorphous.", "method": "Plane-wave PAW DFT in our DFT code. rev-vdW-DF2 made the structures and vibrations, from starts that learned potentials proposed, and r²SCAN+rVV10, optB88-vdW and RPBE are single points on those structures. optB88-vdW is close kin to rev-vdW-DF2, so their agreement shows little, and RPBE has no dispersion, so it binds large fragments too weakly. A star marks what is adsorbed. Each fragment is alone in its cell on a clean face, where a film that grows is crowded and rough. Energies are electronic, with no zero-point energy unless they say so. The slab is Al80Cu30, with its lowest 60 atoms held, in a cell of 1.83 nm² by 27.5 Å, with a dipole correction. Its k-mesh is 2×2 shifted for structures and 3×3 for energies, which are extrapolated from a Gaussian smearing of 0.2 eV. Each energy had a search for lower electronic states. rev-vdW-DF2's also tested for a magnet, and the other methods have spin only where it found one. Wavenumbers are with the slab held still, so by the reduced mass the stretch of a bond to one of its atoms is too low, by up to about half where that atom is much the lighter. Reactants and products are each at their lowest found, and apart, from runs that aren't among those timed here. For a metal complex that any cycle doses, a whole silane, H2, O2, O3 and N2O, that is only among the forms in which it lands from the gas. Atoms count as bonded within 1.22 times the sum of their covalent radii plus 0.1 Å, and hollows of different stacking aren't told apart.", "search": "The learned potential PET-MAD began 18 scans and 40 guesses with the bonds half made, and refined the lowest, which it also tried at 24 other places. Another learned potential climbed from 32 copies of the lowest tops. DFT tried 4 of the lowest paths, and a lower one may exist. Moves between sites and conformers are taken to be faster than the step. One calculator jumped between all these structures, which is the likely cause of any warning on its trajectory's energy.", "known_errors": ["Against 15 barriers of small molecules on Ru, Rh, Ir and NiAl, derived from measurements (three are those of functionals that match molecular beams, one of them RPBE), the mean absolute error was 0.41 eV (46% of the mean size) in rev-vdW-DF2, 0.50 (55%) in r²SCAN+rVV10, 0.35 (39%) in optB88-vdW and 0.16 (18%) in RPBE. On average rev-vdW-DF2 put the 7 from the gas 0.56 eV (77%) too low, the 5 splittings on the surface 0.29 eV (31%) too low and the 3 recombinations 0.28 eV (22%) too high. In rev-vdW-DF2, 29 differences between them of over 0.2 eV (0.87 on average) were 58% off, and 86% had the right sign. So rev-vdW-DF2 missed our pass mark (0.2 eV and 25%, with differences under 50% off and 85% right in sign). RPBE met it. Trends between faces are barely tested. No measured case had a halogen, a precursor or a large ligand, or was on Mo or a silicide.", "In all 26 whole reactions that were checked against tabulated enthalpies (of metal halides, carbonyls and RuO₄), all four methods put the way from the gaseous precursor to the film too far uphill, by a mean 1.6 to 1.9 eV a molecule (47% to 57% of the mean size). Their spread doesn't show this error, and how it's shared among the steps is unknown.", "A random 162 steps were searched again on PET-MAD alone, about three times as hard and from another seed. In rev-vdW-DF2 its top was over 0.1 eV lower (about 14% of a typical barrier) in 24, and that much higher in 11. Only 10 of the lower ones were converged saddles that lead to the products, and those were at most 0.5 eV lower.", "As a test of the program alone, VASP made r²SCAN+rVV10 single points on the same structures for 1099 steps of smaller fragments without spin. Its barriers differed from our DFT code's by a mean 0.004 eV (0.6% of their mean size), and by at most 0.03."], "outcome": "On the lowest proposed path DFT couldn't converge this step's saddle, so the barrier is only an estimate, which may be too high or too low. The top is no stationary point: DFT relaxed it with its reacting coordinates held where PET-MAD's path was highest, and with springs on any other bond within the adsorbate that was about to part. Its distances from the slab were held too, as a first relaxation slid away from that point or was otherwise unsound. ", "reaction_energy_eV": {"rev-vdW-DF2": -0.07, "r²SCAN+rVV10": -0.13, "optB88-vdW": -0.17, "RPBE": -0.08, "range": "0.10 eV, 89% of their mean size (0.10 eV without RPBE)", "signs": "agree"}, "in_rev-vdW-DF2": {"apart": {"Al(CH3CH(CH2)CH3)3*": "Al to 2 Al; C to 1 Al", "CuCl*": "Cu to 4 Al and 1 Cu; Cl to 1 Al", "Al(CH3CH(CH2)CH3)3Cl*": "Cl to 1 Al", "Cu*": "Cu to 4 Al and 2 Cu"}, "at_the_top": {"bonds_to_the_slab_Å": {"Al1–Cu(s)": [2.54], "Al1–Al(s)": [2.66, 2.75], "C2–Al(s)": [2.36], "C15–Al(s)": [2.13], "Cu41–Cu(s)": [2.39], "Cu41–Al(s)": [2.42, 2.5, 2.54, 2.63], "Cl42–Al(s)": [2.27, 2.82]}, "own_bonds_Å": {"Al1–C2": 2.11, "C2–C5": 1.55, "C5–C7": 1.53, "C5–C11": 1.53, "Al1–C15": 2.34, "C15–C18": 1.55, "C18–C20": 1.52, "C18–C24": 1.53, "Al1–C28": 2.01, "C28–C31": 1.54, "C31–C33": 1.53, "C31–C37": 1.53}, "bader_charge_e": -2.19, "bader_charges_e": {"Al1": 1.99, "C2": -0.82, "C5": 0.08, "C7": 0.02, "C11": 0.02, "C15": -0.81, "C18": 0.07, "C20": 0.02, "C24": 0.02, "C28": -0.67, "C31": 0.08, "C33": 0.03, "C37": 0.02, "Cu41": -0.87, "Cl42": -0.84}, "work_function_eV": {"clean": 4.06, "with_it": 3.78}, "d_band_centre_of_the_bonded_atoms_when_clean_eV": -3.81, "largest_move_of_a_slab_atom_Å": 0.59, "wavenumbers_cm-1": "14i 42 52 57 64 73 81 89 94 95 102 106 113 121 130 132 137 164 167 186 196 211 217 228 231 239 241 263 265 284 304 319 348 370 382 391 404 420 425 497 516 545 578 607 627 793 813 816 881 892 893 921 932 937 937 941 944 996 998 1009 1051 1057 1063 1140 1142 1146 1156 1161 1165 1180 1184 1208 1259 1279 1283 1289 1302 1303 1341 1342 1343 1358 1361 1366 1367 1376 1380 1416 1424 1427 1429 1430 1434 1441 1444 1445 1446 1447 1450 2731 2765 2855 2875 2880 2885 2887 2892 2898 2912 2916 2924 2927 2930 2934 2955 2972 2979 2982 2988 2989 2989 2993 2994 2999 3003 3005"}}, "notes": ["Whatever has over nine atoms other than H is in a wider cell than the rest. Each energy is taken against its own cell's clean slab.", "Past the top further bonds part, to give Al(CH3CH(CH2)CH3)Cl* + Cu* + 2 CH3CH(CH2)CH3*, so the path doesn't end at the equation's products, and any backward rate follows only from detailed balance."], "doubts": ["Some of these results are doubtful; see the notes after them."], "notes_on_the_results": {"doubts": ["Cu* moves distant atoms of the slab by up to 0.63 Å, so its energy may include a change of the face itself."]}, "run_times": ["a search for a fragment's poses with the learned potential PET-MAD (150 atoms): 2,524 s on 16 vCPUs (AMD EPYC).", "a search for a step's saddles with the learned potential PET-MAD (152 atoms): 4,146 s on 16 vCPUs (AMD EPYC).", "rev-vdW-DF2 search for a saddle and its ends in our DFT code, with the learned potential PET-MAD choosing the steps, 2 runs (152 atoms): 989 to 5,575 s each on 16 vCPUs (AMD EPYC).", "rev-vdW-DF2 relaxation of a slab in our DFT code (110 atoms): 31 s on 16 vCPUs (AMD EPYC).", "rev-vdW-DF2 single point on a slab in our DFT code, with a search for lower electronic states, 3 runs (110 to 152 atoms): 26 to 332 s each on 16 vCPUs (AMD EPYC).", "r²SCAN+rVV10 single point on a slab in our DFT code, with a search for lower electronic states, 2 runs (110 to 152 atoms): 165 to 381 s each on 16 vCPUs (AMD EPYC, Intel Xeon).", "optB88-vdW single point on a slab in our DFT code, with a search for lower electronic states, 2 runs (110 to 152 atoms): 61 to 100 s each on 16 vCPUs (AMD EPYC).", "RPBE single point on a slab in our DFT code, with a search for lower electronic states, 2 runs (110 to 152 atoms): 47 to 87 s each on 16 vCPUs (AMD EPYC).", "searches for saddles and their ends with a learned potential, and not DFT (152 atoms): 48 s on one shared H100.", "rev-vdW-DF2 relaxation of a held top in our DFT code, with the learned potential PET-MAD choosing the steps (152 atoms): 148 s on 16 vCPUs (Intel Xeon).", "rev-vdW-DF2 force constants of an adsorbate by finite differences in our DFT code, 7 runs (152 atoms): 817 to 2,027 s each on 16 vCPUs (AMD EPYC, Intel Xeon)."]}